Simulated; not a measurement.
{"formula": "CeYP2", "space_group": "R-3m", "property": "Bader charges", "method": {"name": "r²SCAN, with Bader's analysis of the density", "program": "our DFT code", "known_error": "In our tests on over 100 crystals, our DFT code's and VASP's mean charges of an element differed by 0.01 e in the median, and by about 0.3 e at most, in perchlorates, where our DFT code's match a calculation with all the electrons."}, "notes": ["A Bader charge is not an oxidation state: in a salt it's usually smaller, and in an alloy it also counts how the atoms share the space.", "Our own script averages the atoms' charges, and gives any maximum of the density on a bond between two like atoms of a non-metal or metalloid to those atoms.", "Electrons between the atoms, as in an electride, count as an atom's unless the density has a maximum there.", "The remaining notes are on the crystal's structure and ground state.", "r²SCAN leaves the 4f electron of trivalent Ce at the Fermi level, which can make an insulator a metal. A partly filled 4f shell has several states in r²SCAN, and a calculation can end in one that is up to 0.1 eV per atom above the lowest.", "r²SCAN can give a metal moments that are too large, or that the real one lacks, and can choose the wrong order."], "caution": "The crystal's structure or ground state is in some doubt; see the notes after the results.", "structure": {"cell": {"a": 4.1, "c": 20.07}, "sites": [["Ce", "3a", 0, 0, 0], ["Y", "3b", 0, 0, 0.5], ["P", "6c", 0, 0, 0.2475]], "relaxed_in": "r²SCAN", "starting_structure": "a calculated one from the Alexandria database"}, "values": {"mean_charges_e": {"Ce": 1.68, "Y": 1.86, "P": -1.77}, "mean_basin_volumes_Å3": {"Ce": 20.5, "Y": 15.4, "P": 30.7}}, "ground_state": {"method": "r²SCAN", "program": "our DFT code", "energy_above_hull_meV_per_atom": 1, "magnetic_order": "ferromagnetic", "kind_of_order_is_decided_in_this_method": false}, "notes_on_the_results": {"notes": ["The remaining notes are on the crystal's structure and ground state.", "The magnetic order is undecided, since the lowest states are too close to rank with confidence."]}, "run_times": {"this_property": ["Our DFT code, r²SCAN single point with Bader charges (4 atoms, 2,048 k-points, spin-polarised): 39 s on 4 vCPUs (AMD EPYC)."]}}